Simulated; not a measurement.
{"formula": "Fe2N", "space_group": "P-31m", "property": "surface energy and work function", "of": {"face": "(1 0 -1 0)", "termination": "Fe2N, with Fe2N at 1.42 Å and Fe2N at 2.83 Å beneath it as cut"}, "method": {"name": "r²SCAN on a slab", "program": "dft", "known_error": "In our r²SCAN tests on four faces of Fe and Ni, work functions were 0.25 to 1.0 eV too low, and Fe's mean surface energy matched measurement; other magnets' are untested."}, "notes": ["The slab was started in the crystal's magnetic order, and no other was tried at the face.", "The surface stress is rough: in our test on one face of a metal, it went from 0.8 to 1.9 N/m with the mesh and the thickness.", "The moments are sizes, for each element's outermost atoms, however deep those lie. Each is within a sphere whose radius is about 0.4 of its atom's shortest bond, so a change in that bond at the face changes the value by that alone.", "The cut breaks 55.4 Fe–Fe (2.59 to 2.83 Å) and 18.5 Fe–N (1.94 to 1.99 Å) bonds per nm², for the two new faces together.", "The slab is bare and stoichiometric. A learned potential (PET-OMat) chose its cut and starting positions, from which r²SCAN relaxed it. A reconstruction may have been missed, and no other thickness was tried.", "The remaining notes are on the crystal's structure and ground state.", "r²SCAN can give a metal moments that are too large, or that the real one lacks, and can choose the wrong order."], "caution": "The crystal's structure or ground state is in some doubt; see the notes after the results.", "structure": {"cell": {"a": 4.902, "c": 4.362}, "sites": [["Fe", "6k", 0.3426, 0, 0.2384], ["N", "1a", 0, 0, 0], ["N", "2d", "1/3", "2/3", 0.5]], "relaxed_in": "r²SCAN", "starting_structure": "a calculated one from the Materials Project", "slab": {"atoms": 27, "thickness_A": 12.5, "surface_cell": {"a": 4.36, "b": 4.97, "gamma": 90.0}}}, "values": {"surface_energy_J_per_m2": 1.61, "work_function_eV": 4.43, "tensile_surface_stress_averaged_over_directions_N_per_m": 1.0, "outer_atoms_move_out_from_slab_middle_A": {"Fe": -0.19, "N": 0.04}, "moment_within_spheres_of_topmost_atoms_μB": {"Fe": 2.33}, "their_moment_within_spheres_in_the_crystal_μB": {"Fe": 2.62}}, "ground_state": {"method": "r²SCAN", "program": "dft", "energy_above_hull_meV_per_atom": 108, "magnetic_order": "ferrimagnetic", "kind_of_order_is_decided_in_this_method": false}, "notes_on_the_results": {"notes": ["Another cut of this face gives 1.5 J/m².", "The remaining notes are on the crystal's structure and ground state.", "The magnetic order is undecided, since the lowest states are too close to rank with confidence.", "In its magnetic order, a distortion strains the crystal by up to 2.9% and shifts atoms by up to 0.07 Å, which is averaged out in the structure that is given."]}, "run_times": {"this_property": ["The learned potential PET-OMat, first guess at the structure, which DFT may not use (9 atoms): 9 s on 4 vCPUs (AMD EPYC).", "The learned potential PET-OMat, screening and relaxations of candidate slabs, 3 runs (at most 96 atoms): from 67 s (1 face) to 4.6 min (12 faces) on 16 vCPUs (AMD EPYC), summing to 6.9 min.", "r²SCAN relaxation in a fixed cell, 5 runs (spin-polarised, cell with vacuum): from 3.0 min (27 atoms, 72 k-points, 7 steps) to 6.0 min (90 atoms, 20 k-points, 7 steps) on 16 vCPUs (AMD EPYC), summing to 23 min.", "r²SCAN single point, 10 runs (spin-polarised): from 40 s (9 atoms, 2,511 k-points) to 5.5 min (90 atoms, 42 k-points, cell with vacuum) on 16 vCPUs (AMD EPYC), summing to 24 min.", "Together these used 14 vCPU-hours.", "These runs were for 5 cuts of its faces together."]}}